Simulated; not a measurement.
{"material": "amorphous Hf₃₁Zr₂₄Mg₂₃Al₂₂ oxide", "nominal_atomic_percent": {"Al": 8.27, "Hf": 11.65, "Mg": 8.65, "O": 62.41, "Zr": 9.02}, "how_its_cells_were_made": "The learned potential PET-MAD-S 1.6 cooled 6 melts of about 98 atoms (starting temperature 4100 to 4400 K) at 91 to 97 K/ps, with its pressure corrected to DFT's, to 45% of their starting temperature, and then to 300 K in a few ps. VASP, in r²SCAN+rVV10 without spin, then relaxed each glass's atoms and volume at 0 K. Springs kept the hot anions from pairing. So fast a quench leaves more disorder than a real glass has, and the composition may really crystallise or unmix.", "cell": "Number 1 of 6. One cell's values scatter about the glass's.", "atoms_in_the_cell": {"Al": 8, "Hf": 12, "Mg": 9, "O": 63, "Zr": 9}, "structure": {"method": "A learned potential's quench, last relaxed in r²SCAN+rVV10 by our DFT code.", "cubic_cell_side_angstrom": 10.63, "positions_angstrom": {"Al": [[2.69, 4.92, 7.49], [2.17, 0.36, 10.23], [1.61, 8.58, 1.43], [6.28, 3.29, 3.31], [1.4, 2.45, 7.77], [10.34, 1.81, 5.2], [10.31, 10.6, 2.96], [10.31, 4.91, 8.17]], "Hf": [[3.71, 5.9, 4.41], [5.55, 6.31, 7.32], [9.35, 7.66, 2.68], [7.47, 4.24, 9.86], [10.0, 9.42, 9.19], [8.6, 9.63, 6.23], [6.6, 6.04, 2.08], [1.07, 7.9, 4.72], [6.94, 8.77, 9.96], [7.45, 3.12, 6.49], [3.1, 10.63, 3.76], [1.65, 5.67, 1.88]], "Mg": [[4.29, 9.4, 8.59], [7.7, 0.84, 8.72], [1.63, 10.3, 6.98], [4.15, 3.26, 5.49], [4.38, 8.18, 1.55], [9.61, 6.72, 10.46], [4.32, 1.83, 8.34], [8.43, 6.44, 5.61], [9.27, 4.38, 2.28]], "O": [[8.75, 9.56, 2.53], [4.91, 4.25, 3.88], [3.09, 3.43, 8.49], [0.08, 3.21, 8.77], [4.66, 9.72, 4.7], [4.06, 5.0, 6.32], [8.53, 6.18, 1.4], [6.83, 2.12, 4.55], [9.68, 8.1, 4.93], [0.5, 8.95, 2.87], [4.99, 6.98, 3.09], [6.54, 0.05, 10.18], [7.59, 7.16, 3.62], [6.11, 7.63, 0.78], [7.52, 4.48, 3.13], [4.73, 7.23, 5.66], [1.3, 5.53, 8.46], [7.66, 0.84, 6.74], [2.13, 0.97, 8.57], [1.27, 0.8, 3.24], [8.64, 3.42, 0.61], [2.54, 8.8, 8.07], [5.97, 4.73, 0.7], [0.26, 2.96, 3.91], [7.12, 10.04, 4.71], [4.93, 0.16, 7.53], [8.94, 5.4, 9.2], [5.9, 4.96, 8.79], [2.26, 4.48, 3.56], [3.61, 1.58, 2.26], [9.52, 0.74, 9.63], [5.67, 7.97, 8.59], [0.08, 7.55, 9.09], [9.52, 0.39, 4.56], [2.0, 9.53, 5.17], [1.47, 1.71, 0.54], [2.74, 7.33, 0.56], [3.83, 1.47, 4.97], [9.51, 1.24, 1.93], [8.11, 9.41, 8.3], [0.46, 4.03, 1.46], [9.95, 5.54, 6.54], [0.85, 1.39, 6.43], [7.7, 2.84, 8.51], [1.11, 9.6, 10.6], [0.34, 7.13, 1.23], [3.02, 4.56, 0.94], [10.4, 9.61, 7.2], [7.25, 7.94, 6.21], [5.95, 10.19, 2.24], [3.03, 9.44, 2.13], [2.33, 7.08, 3.25], [3.68, 6.07, 8.59], [7.04, 5.13, 6.37], [10.41, 5.93, 3.57], [6.49, 2.09, 2.01], [8.79, 8.49, 10.6], [1.89, 6.29, 5.62], [5.47, 2.57, 6.76], [1.71, 3.77, 6.48], [4.99, 2.48, 10.11], [9.35, 3.14, 5.84], [3.84, 10.43, 10.32]], "Zr": [[5.12, 0.95, 0.92], [5.62, 0.65, 5.78], [0.46, 4.63, 5.11], [10.14, 2.25, 0.09], [1.81, 2.62, 2.43], [4.27, 4.38, 10.02], [7.58, 0.56, 2.97], [2.04, 7.31, 9.2], [6.05, 8.27, 4.53]]}}, "density": {"method": "The volume that VASP's r²SCAN+rVV10 gave after the learned potential's quench.", "known_error": "It was 4% from the measured density (root mean square) in 45 oxide glasses and dense films.", "g_per_cm3": 6.09}, "thermal_conductivity": {"method": "Calculated by the harmonic theory of Allen and Feldman, in r²SCAN+rVV10 without spin, by our plane-wave PAW DFT code. That relaxed the cell's atoms again at its volume, to 0.003 eV/Å, and found its force constants by perturbation theory, at 500 eV and Γ. They were interpolated to 4×4×4 wavevectors, with the long-ranged forces of the Born charges. A mode's diffusivity sums its couplings to the others by the heat flux, and we gave that sum's delta function a Gaussian's standard deviation of 1.2 meV, which is four spacings of the lower half of the modes. The modes have Bose–Einstein statistics, and the structure is frozen at every temperature. Anharmonicity, the long free paths of sound waves, any electrons' heat and a film's interfaces are left out.", "known_error": "It usually reads low, and it failed its check on films. For about 55 bulk oxide glasses at room temperature, it gave a median 0.8 of the measured value, and 0.65 to 1.1 for eight in ten. About a quarter of those were measured as diffusivities, which we multiplied by our own heat capacities. For 19 oxide and nitride films the median was 0.8 too, but that range was 0.5 to 1.6, and it predicted the changes between one laboratory's films no better than assuming none. In–Zn and In–Ga–Zn oxides read 0.45 to 0.75, and no oxide of Hf or Zr could be checked. Other temperatures are nearly unchecked, and the cold values can be much lower still, as Si₃N₄'s was at 100 K.", "at_300_k_w_per_m_k": 0.982, "along_x_y_and_z_at_300_k_w_per_m_k": [0.995, 1.0, 0.951], "by_temperature_w_per_m_k": {"100 K": 0.432, "150 K": 0.634, "200 K": 0.788, "250 K": 0.901, "300 K": 0.982, "400 K": 1.08, "500 K": 1.14, "600 K": 1.18}}, "dielectric_response": {"method": "Perturbation theory in r²SCAN+rVV10 by our DFT code, on a shifted 2×2×2 mesh, with the ions' part from the harmonic modes at Γ. One soft mode can dominate that part in a cell.", "known_error": "These weren't themselves checked against measurements. In 356 oxide cells both constants were a median 2% above those of a method in VASP, whose static constant erred by about 25% against measured oxides. That one was 1.6 to 1.8 times too high for five of nine films with much La or Zr, and only 0.4 to 0.6 of the four highest measured constants, those of Nb₂O₅, SrTa₂O₆, LaLuO₃ and a bismuth borate.", "electronic_dielectric_constant": 3.88, "static_dielectric_constant": 17.6, "mean_born_charges_e": {"Al": 2.94, "Hf": 4.86, "Mg": 2.13, "O": -2.3, "Zr": 4.88}}, "run_times": ["r²SCAN+rVV10 relaxation, perturbation theory with a field and Allen–Feldman sums in our DFT code (101 atoms): 602 s on 16 vCPUs (AMD EPYC)."]}